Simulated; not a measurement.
{"property": "core-level binding energies and their shifts (XPS)", "molecule": "SiH2Cl2", "molecule_name": "dichlorosilane", "structure_from": "One conformer of a single free molecule, which r²SCAN+rVV10 in our DFT code relaxed from the learned potential OrbMol's. Some such vapours are largely dimers, and some of these compounds may never have been made.", "series": ["Core levels of the chlorosilanes, as free molecules, changing the number of Cl", "Core levels of the disubstituted silanes, SiH2X2, as free molecules, changing the group X"], "definition": "A binding energy is the energy that takes one electron out of that atom's core shell, with the other electrons relaxed and the nuclei held, as in the main line of an X-ray photoelectron spectrum (XPS). It counts from the vacuum level. A shift is this line less the other, so that a positive one is a higher binding energy. Its initial-state part is the change in the depth of the shell's Kohn–Sham level without a hole, and its final-state part is the rest, which is negative where the hole is better screened. Satellites, multiplets and vibrations are left out.", "method": "Plane-wave PAW DFT in VASP 6.6.1, in r²SCAN, HSE06, RPBE and PBEsol, all on that one structure, with a cutoff of 450 eV, real-space projectors, Gaussian smearing of 0.05 eV and a cube 14 Å wide, with the Coulomb kernel cut off. The PAW files are Si_GW, H and Cl_GW. Each energy is the difference of two self-consistent total energies, with and without the hole (ΔSCF). The hole is spherical and has no spin, and the rest of the core is frozen. The runs have no spin. The electron leaves the molecule. With a hole the bands' fillings are held, with few or no empty bands, so VASP's warnings of too few bands and of their order are expected. The energy is minimised until a step gains under 3 meV, or for at most 40 steps (twice, if those still gain over 30), in PBEsol from the ground state's orbitals, and then in each other functional from the last one's. That aims at the state which grows out of the ground state, though where the hole pulls an empty level down, electrons can drift into it. Charges are Bader's, from critic2, and count the hole's own. They're only a rough guide to a shift, since a hole makes its atom's basin swell, and the border between two atoms of one element moves easily.", "scale": "The calculation gives only differences, so each functional is made to match one measured line of each element, which no shift depends on: Si 2p3/2 at 107.1 eV in SiH4 gas (our estimate from the 107.3 eV that Ozaki et al., 2016 give for Si 2p, which we take for the doublet's centre); Cl 2p3/2 at 207.39 eV in HCl gas (as given by Beach, 1985).", "known_errors": "Our lab check was on free molecules. r²SCAN missed 90 measured shifts between two gases or two atoms of one by 0.14 eV on average, or 7% of their mean size (HSE06 by 0.16 eV, RPBE by 0.21 eV and PBEsol by 0.17 eV), and by 0.8 at most, and had the right sign in 86 of the 86 of 0.2 eV or more. That met our own marks. On the molecules by which we chose the PAW files, r²SCAN's shifts differed on average from those of all-electron PySCF, whose whole core relaxes, by 0.18 eV for Si (7%; 6 molecules; 0.11 eV in the final-state part alone) and 0.09 eV for Cl (3%; 7 molecules; 0.03 eV in the final-state part alone). A line also depends on its structure: bonds 0.02 Å shorter moved one molecule's Hf 4f by 0.22 eV.", "second_code": "PySCF repeated the shifts on the same structures, also with a spherical hole that has no spin, but always in the line's own shell, and with the whole core relaxed. Its r²SCAN has all electrons, scalar relativity (X2C), and Dyall's triple-zeta basis, with its core functions on the hole's atom. That missed 84 of our check's measured shifts by 0.14 eV on average, or 7%, where VASP's r²SCAN missed them by 0.13. Its CCSD(T) correlates the valence of a Hartree–Fock state, in which our own script holds the hole as a fixed potential. It has no relativity, and def2-TZVP, which is uncontracted on the hole's atom. That missed 59 of our check's measured shifts by 0.07 eV on average, or 3%, where VASP's r²SCAN missed them by 0.10.", "lines": [{"line": "Si 2p3/2", "atom": "Si1", "which_is": "Si bonded to 2 H and 2 Cl", "atoms_like_it_with_itself": 1, "bond_lengths_ang": {"H": [1.47, 1.47], "Cl": [2.04, 2.04]}, "binding_energy_eV": {"r²SCAN": 108.85, "HSE06": 108.88, "RPBE": 108.69, "PBEsol": 108.74}, "shifts": [{"from": "free SiH4's Si bonded to 4 H", "eV": {"r²SCAN": 1.75, "HSE06": 1.78, "RPBE": 1.59, "PBEsol": 1.64}, "initial-state_part_in_r²SCAN_eV": 2.07, "final-state_part_in_r²SCAN_eV": -0.32}], "that_shift_in_PySCF": {"eV": {"r²SCAN": 1.62, "CCSD(T)": 1.68}}, "in_r²SCAN": {"bader_charge_without_and_with_the_hole_e": [2.77, 2.06]}}, {"line": "Cl 2p3/2", "atom": "Cl2", "which_is": "Cl bonded to Si", "atoms_like_it_with_itself": 2, "bond_lengths_ang": {"Si": [2.04]}, "binding_energy_eV": {"r²SCAN": 206.45, "HSE06": 206.44, "RPBE": 206.38, "PBEsol": 206.45}, "shifts": [{"from": "free HCl's Cl bonded to H", "eV": {"r²SCAN": -0.94, "HSE06": -0.95, "RPBE": -1.01, "PBEsol": -0.94}, "initial-state_part_in_r²SCAN_eV": 0.01, "final-state_part_in_r²SCAN_eV": -0.95}], "that_shift_in_PySCF": {"eV": {"r²SCAN": -0.92, "CCSD(T)": -0.89}}, "in_r²SCAN": {"bader_charge_without_and_with_the_hole_e": [-0.75, 0.05]}}], "agreement_of_the_functionals": {"shifts_whose_sign_they_agree_on": 2, "shifts_whose_sign_they_disagree_on": 0, "their_mean_span": "0.13 eV, or 10% of the shifts' mean size"}, "structure": {"about": "In Å. The atoms with lines are numbered.", "atoms": ["Si1 0.00 0.00 0.00", "Cl2 -1.54 -0.24 -1.32", "H 1.17 -0.73 -0.51", "H 0.25 1.44 0.16", "Cl -0.50 -0.78 1.82"]}, "run_times": ["a molecule's ground state and core hole in PySCF, in r²SCAN, 2 runs (5 atoms): 36 to 38 s each on 16 vCPUs (AMD EPYC, Intel Xeon).", "a molecule's ground state and core hole in PySCF, in CCSD(T), 2 runs (5 atoms): 34 to 65 s each on 16 vCPUs (AMD EPYC, Intel Xeon)."]}